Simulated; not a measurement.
{"material": "amorphous SiO₂/largely crystalline HfO₂ with an oxide layer of Cs", "family": "dipole layers between amorphous silica and largely crystalline hafnia", "design": {"dopant": "Cs", "codopant": null, "share": 50}, "added_cations_1e14_per_cm2": {"Cs": 7.26}, "method": "Learned potentials made this structure. NEP89 quenched the two films, and PET-MAD relaxed them, and then, with every mass set to 25 u, melted the middle of the stack at 5000 K, held it at 3200 K for 4.5 ps, cooled it to 1400 K in 9 ps and then to 100 K, and relaxed it. r²SCAN at 500 eV (PAW, Γ point, dipole correction) then relaxed it for up to 12 steps, towards 0.12 eV/Å. Atoms tagged 0 stayed where the potentials put them, and those tagged 2 moved as one body. The undoped stacks' and crystalline oxides' values were calculated beforehand in the DFT code, with the same PAW files. A threshold shift is the vacuum step of a blank, which is the same stack with a layer of HfO₂, less this stack's.", "check_against_measurements": "This method missed its check: for six elements, differences between mean shifts were 0.32 V off, where 0.25 was allowed and predicting no change gives 0.44. That supports a large change's direction, and not its size. The other quantities are unchecked. No measured shift was compared for Cs.", "limits": "There is no silicon channel, gate metal or fixed charge, and the layer was put at the interface by hand. The potentials have no explicit long-range electrostatics. PET-MAD's energies favour large dipoles more than r²SCAN's do, so it probably exaggerates differences between layers. The slab's free faces can set its gap. The melt's height is fixed by an assumed volume for each oxide, which the added thickness mostly repeats.", "note": "This is one small glass. Its step scatters from glass to glass by 0.6 to 1.2 V, depending on the layer, so only the mean of many is a prediction. A state's shares are as the DFT code divides it among the atoms, and another division would give other shares.", "zero_of_the_shifts": "The blank only adds HfO₂ to HfO₂, which should shift nothing, yet its vacuum step lies 0.26 ± 0.05 V from that of the stack with no layer, for an unknown cause. So the zero of these shifts is unsure by about that much, and those from the blank were mostly more negative than the measured ones.", "threshold_shift_of_all_cells_V": {"mean": -2.41, "standard_error": 0.131, "cells": 118, "mean_from_the_stack_with_no_layer": -2.133}, "r2SCAN": {"vacuum_step_hafnia_less_silica_eV": 1.326, "slab_gap_eV": 2.101, "highest_filled_state_shares": {"O": 0.91, "Si": 0.0, "Hf": 0.03, "Cs": 0.06}, "lowest_empty_state_shares": {"O": 0.49, "Si": 0.11, "Hf": 0.01, "Cs": 0.4}, "threshold_shift_V": -2.497, "largest_force_left_eV_per_angstrom": 0.938, "dopants": {"Cs": {"effective_coordination_number": 3.97, "oxygen_bond_angstrom": 2.929, "share_of_its_oxygens_on_Si": 0.24, "share_of_its_oxygens_on_Hf": 0.76}}, "Si_O_Si_bridges": 47, "oxygens_on_one_Si": 2, "O_O_bonds": 0}, "structure_from_the_learned_potentials": {"cell_angstrom": [10.5, 10.5, 30.0], "elements": "O O O O O Si Si O O O O O O O Si O O Si O O O Si Si Si Si O O Si O O O Si O Si O O O O O O O Si O O O Si O Si O O Si Si O O Si O Si O O Si Si O O O Si O Si O O Si O Si Hf Hf Hf Hf Hf O O O O Hf O O Hf O Hf Hf Hf O O O O Hf O Hf O O O O O O O O O O O O O O O Hf Hf O Hf O Hf O O O Hf O Hf O O O O Hf O Hf O Hf Hf Hf O O O O O O O O O Hf Cs Cs O Cs O Cs Cs Cs Cs O Cs O", "tags": "111011110011111000011110100010110000011011011000010000010010110001100001212121212122212122111222111222212211211212212212111122111111212212212211111111111111", "positions_angstrom": [[3.237, 8.551, 12.384], [2.385, 7.506, 10.091], [2.091, 4.583, 9.868], [6.349, 4.383, 5.552], [6.893, 9.077, 8.93], [3.172, 7.221, 11.454], [1.896, 4.464, 11.472], [4.749, 6.905, 11.235], [3.03, 7.819, 5.905], [0.044, 4.913, 8.283], [10.455, 0.415, 9.565], [8.106, 3.415, 12.036], [8.096, 0.245, 10.626], [6.686, 5.305, 11.392], [2.639, 10.123, 12.042], [4.617, 9.996, 6.073], [5.6, 1.878, 5.559], [1.66, 4.864, 8.339], [2.139, 3.711, 7.307], [2.467, 5.888, 12.127], [7.197, 8.047, 11.258], [6.73, 3.667, 11.233], [2.467, 8.895, 9.228], [7.954, 4.515, 5.817], [6.261, 6.731, 10.756], [3.749, 8.804, 8.254], [10.024, 2.492, 7.238], [2.183, 3.877, 5.686], [6.557, 3.094, 9.721], [4.959, 3.397, 7.632], [1.491, 10.432, 13.022], [9.412, 1.344, 10.339], [3.728, 3.622, 5.256], [8.817, 10.15, 5.953], [9.662, 0.844, 5.221], [1.021, 2.878, 5.091], [1.15, 9.013, 8.252], [5.502, 2.924, 12.053], [6.426, 6.534, 9.174], [2.187, 6.271, 7.744], [0.356, 4.195, 11.935], [4.073, 2.246, 11.513], [5.723, 0.973, 8.031], [9.347, 8.581, 9.756], [2.521, 10.042, 10.368], [6.803, 7.678, 8.104], [1.872, 5.429, 5.278], [10.202, 9.527, 8.735], [5.679, 7.827, 6.935], [3.932, 0.759, 12.157], [5.149, 3.364, 6.004], [10.038, 2.383, 5.611], [9.385, 9.998, 7.454], [8.171, 4.303, 7.432], [5.798, 0.552, 6.449], [4.179, 2.151, 9.892], [9.48, 3.697, 8.18], [8.848, 3.365, 5.071], [9.913, 1.716, 11.827], [4.233, 8.568, 6.74], [7.886, 9.16, 10.194], [9.199, 2.787, 9.553], [7.244, 10.468, 6.07], [8.555, 5.945, 5.3], [9.135, 7.288, 6.02], [2.868, 3.249, 11.96], [5.371, 2.374, 8.808], [8.223, 7.359, 7.378], [0.26, 7.228, 6.197], [1.817, 6.752, 6.233], [8.934, 8.699, 5.218], [9.698, 3.16, 12.575], [1.065, 1.346, 24.493], [5.3, 4.859, 20.826], [3.659, 3.096, 23.408], [2.813, 6.685, 19.411], [8.908, 6.596, 23.385], [5.556, 4.864, 15.863], [2.543, 4.845, 23.113], [7.77, 10.441, 17.061], [7.788, 4.847, 23.1], [2.774, 2.763, 19.516], [5.03, 3.1, 24.882], [7.472, 10.091, 24.918], [6.324, 1.345, 24.504], [9.11, 10.183, 21.229], [3.66, 6.598, 23.405], [7.786, 3.027, 19.695], [8.906, 10.096, 23.384], [2.216, 3.094, 24.929], [1.096, 3.129, 20.627], [3.911, 8.507, 19.261], [6.329, 6.522, 20.672], [6.325, 4.846, 24.502], [10.274, 3.096, 24.86], [1.069, 4.844, 24.495], [9.624, 3.258, 14.139], [9.379, 8.897, 18.98], [3.797, 6.632, 21.228], [5.069, 1.352, 22.923], [5.07, 8.346, 22.921], [7.473, 6.596, 24.916], [2.215, 6.597, 24.922], [3.938, 10.079, 21.355], [7.789, 8.346, 23.097], [10.317, 1.35, 22.903], [9.142, 1.499, 19.192], [9.121, 3.056, 21.291], [10.317, 8.35, 22.905], [6.472, 8.702, 18.925], [3.878, 2.913, 21.249], [6.326, 8.344, 24.5], [5.459, 8.366, 20.652], [7.473, 3.097, 24.918], [1.068, 8.347, 24.493], [1.445, 1.092, 19.134], [3.658, 10.099, 23.404], [5.029, 10.099, 24.876], [6.472, 10.117, 20.976], [2.214, 10.097, 24.926], [2.582, 9.999, 19.897], [9.488, 6.649, 21.177], [5.362, 1.278, 20.841], [6.572, 1.482, 19.137], [10.276, 6.597, 24.859], [5.029, 6.598, 24.881], [3.728, 4.734, 19.54], [10.257, 8.527, 20.711], [3.47, 6.277, 17.512], [4.607, 4.608, 17.541], [1.141, 5.599, 19.456], [10.296, 4.813, 20.654], [8.906, 3.097, 23.385], [10.471, 1.335, 20.723], [2.541, 1.349, 23.11], [10.317, 4.845, 22.907], [6.204, 4.29, 18.828], [2.544, 8.35, 23.112], [5.067, 4.851, 22.922], [3.938, 1.089, 19.356], [10.273, 10.102, 24.858], [7.788, 1.346, 23.107], [9.119, 4.424, 19.075], [7.814, 10.196, 19.028], [7.646, 2.609, 16.361], [0.106, 10.346, 16.495], [1.111, 10.14, 21.22], [0.654, 4.281, 16.793], [3.239, 3.163, 17.531], [6.903, 0.388, 13.374], [7.874, 6.659, 17.943], [4.92, 10.198, 16.994], [3.718, 6.908, 14.858], [1.451, 8.255, 19.562], [7.672, 5.68, 14.18], [6.438, 3.137, 21.184]]}, "structure_after_r2SCAN": {"cell_angstrom": [10.5, 10.5, 30.0], "elements": "O O O O O Si Si O O O O O O O Si O O Si O O O Si Si Si Si O O Si O O O Si O Si O O O O O O O Si O O O Si O Si O O Si Si O O Si O Si O O Si Si O O O Si O Si O O Si O Si Hf Hf Hf Hf Hf O O O O Hf O O Hf O Hf Hf Hf O O O O Hf O Hf O O O O O O O O O O O O O O O Hf Hf O Hf O Hf O O O Hf O Hf O O O O Hf O Hf O Hf Hf Hf O O O O O O O O O Hf Cs Cs O Cs O Cs Cs Cs Cs O Cs O", "tags": "111011110011111000011110100010110000011011011000010000010010110001100001212121212122212122111222111222212211211212212212111122111111212212212211111111111111", "positions_angstrom": [[3.075, 8.607, 12.436], [2.329, 7.538, 10.118], [2.199, 4.592, 9.82], [6.349, 4.383, 5.552], [6.914, 9.078, 8.923], [3.146, 7.3, 11.486], [2.009, 4.495, 11.429], [4.731, 7.186, 11.157], [3.03, 7.819, 5.905], [0.044, 4.913, 8.283], [10.461, 0.43, 9.528], [8.219, 3.666, 11.827], [8.115, 0.264, 10.623], [6.453, 5.334, 11.44], [2.584, 10.171, 11.977], [4.617, 9.996, 6.073], [5.6, 1.878, 5.559], [1.66, 4.864, 8.339], [2.139, 3.711, 7.307], [2.57, 5.897, 12.099], [7.235, 8.038, 11.248], [6.711, 3.721, 11.246], [2.463, 8.892, 9.225], [7.954, 4.515, 5.817], [6.221, 6.78, 10.768], [3.749, 8.804, 8.254], [10.024, 2.492, 7.238], [2.183, 3.877, 5.686], [6.548, 3.151, 9.712], [4.959, 3.397, 7.632], [1.329, 10.503, 12.782], [9.396, 1.341, 10.293], [3.728, 3.622, 5.256], [8.817, 10.15, 5.953], [9.662, 0.844, 5.221], [1.021, 2.878, 5.091], [1.15, 9.013, 8.252], [5.578, 2.861, 12.067], [6.429, 6.545, 9.182], [2.187, 6.271, 7.744], [0.429, 4.297, 11.757], [4.134, 2.226, 11.552], [5.723, 0.973, 8.031], [9.35, 8.598, 9.765], [2.574, 10.066, 10.314], [6.803, 7.678, 8.104], [1.872, 5.429, 5.278], [10.202, 9.527, 8.735], [5.679, 7.827, 6.935], [3.826, 0.777, 12.188], [5.149, 3.364, 6.004], [10.038, 2.383, 5.611], [9.385, 9.998, 7.454], [8.171, 4.303, 7.432], [5.798, 0.552, 6.449], [4.217, 2.114, 9.919], [9.48, 3.697, 8.18], [8.848, 3.365, 5.071], [9.948, 1.81, 11.731], [4.233, 8.568, 6.74], [7.884, 9.18, 10.216], [9.169, 2.766, 9.498], [7.244, 10.468, 6.07], [8.555, 5.945, 5.3], [9.135, 7.288, 6.02], [2.936, 3.27, 11.935], [5.383, 2.382, 8.83], [8.223, 7.359, 7.378], [0.26, 7.228, 6.197], [1.817, 6.752, 6.233], [8.934, 8.699, 5.218], [9.755, 3.303, 12.364], [2.561, 2.37, 24.629], [6.769, 5.892, 20.962], [5.156, 4.121, 23.544], [4.291, 7.738, 19.532], [10.404, 7.62, 23.521], [6.964, 5.991, 15.995], [4.039, 5.869, 23.249], [9.315, 11.42, 17.21], [9.284, 5.871, 23.236], [4.247, 3.802, 19.668], [6.527, 4.125, 25.018], [8.969, 11.115, 25.054], [7.821, 2.369, 24.64], [10.584, 11.198, 21.32], [5.157, 7.622, 23.542], [9.257, 4.06, 19.833], [10.402, 11.12, 23.52], [3.713, 4.118, 25.066], [2.574, 4.173, 20.751], [5.377, 9.541, 19.371], [7.811, 7.536, 20.782], [7.821, 5.87, 24.638], [11.771, 4.12, 24.996], [2.565, 5.868, 24.631], [9.745, 3.345, 13.925], [10.797, 9.807, 19.145], [5.291, 7.674, 21.338], [6.566, 2.377, 23.059], [6.566, 9.371, 23.058], [8.97, 7.621, 25.052], [3.712, 7.621, 25.058], [5.443, 11.086, 21.489], [9.285, 9.37, 23.234], [11.813, 2.374, 23.04], [10.632, 2.521, 19.33], [10.604, 4.084, 21.414], [11.814, 9.374, 23.041], [7.936, 9.71, 19.049], [5.373, 3.964, 21.366], [7.823, 9.368, 24.636], [6.92, 9.377, 20.797], [8.969, 4.122, 25.054], [2.565, 9.372, 24.629], [2.932, 2.118, 19.304], [5.154, 11.124, 23.541], [6.525, 11.124, 25.013], [7.959, 11.125, 21.101], [3.71, 11.121, 25.062], [4.063, 11.026, 20.073], [10.982, 7.664, 21.323], [6.847, 2.307, 20.985], [8.059, 2.481, 19.293], [11.772, 7.622, 24.996], [6.525, 7.622, 25.018], [5.199, 5.788, 19.645], [11.744, 9.529, 20.863], [4.842, 7.288, 17.579], [6.03, 5.638, 17.668], [2.616, 6.653, 19.618], [11.761, 5.84, 20.807], [10.402, 4.121, 23.521], [11.953, 2.371, 20.869], [4.038, 2.373, 23.246], [11.814, 5.869, 23.043], [7.65, 5.286, 18.911], [4.04, 9.374, 23.248], [6.564, 5.875, 23.058], [5.416, 2.126, 19.504], [11.769, 11.126, 24.995], [9.285, 2.37, 23.243], [10.589, 5.467, 19.205], [9.284, 11.167, 19.266], [9.259, 3.572, 16.686], [1.678, 11.22, 17.049], [2.587, 11.159, 21.365], [2.149, 5.647, 17.07], [4.668, 4.199, 17.649], [9.577, 0.316, 14.369], [9.291, 7.678, 17.954], [6.408, 11.356, 17.159], [5.111, 7.79, 14.849], [2.913, 9.298, 19.676], [8.802, 6.237, 14.022], [7.922, 4.178, 21.31]]}, "run_times": ["melt and quench of 2 cells with the learned potential PET-MAD, 64 runs (156 atoms): 2,062 to 5,764 s each on 4 vCPUs (AMD EPYC, Intel Xeon).", "r²SCAN relaxation, 125 runs (156 atoms): 145 to 1,074 s each on 16 vCPUs (AMD EPYC, Intel Xeon).", "HSE06 single point, 4 runs (156 atoms): 440 to 993 s each on 16 vCPUs (AMD EPYC, Intel Xeon)."]}